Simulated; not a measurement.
{"material": "amorphous Ge₂₂Se₅₃Te₂₅", "family": "infrared chalcogenide glasses", "design": {"base": "Se", "second": "Ge", "second_percent": 22, "third": "Te", "third_percent": 25, "fourth": null, "fourth_percent": 0}, "nominal_atomic_percent": {"Ge": 22.0, "Se": 53.0, "Te": 25.0}, "method": "One cell of this glass, which learned potentials quenched from the melt and DFT then relaxed. One cell's values scatter about the glass's. The melts were cooled under a load, which was chosen to bring six trial glasses near their measured densities. So fast a quench leaves more disorder than a real glass has, and the composition may really crystallise or unmix. VASP then calculated the cells in r²SCAN+rVV10 at one k-point, without spin. A cell counts as relaxed if no force is over 0.15 eV/Å. A learned potential proposes how the ions follow a strain or a field, and directions in which it slides are pinned. That can leave one cell's modulus a fifth too high. The moduli are Voigt's averages, an upper bound. Neighbours are counted within 0.4 Å of the sum of their covalent radii but not across four-membered rings, and their means are over the atoms. The mean bond length averages each kind of bond's median. The formation energy is from the elements' crystals and molecules, whose runs had their own cutoff and k-meshes, with no correction. The electrons' responses are plain r²SCAN's. The spectrum is of independent electrons on a finer mesh, with the empty bands raised by HSE06's shift. Tauc's line is fitted where α is 100,000 to 400,000 per cm. The index is at 1550 nm, from that spectrum alone. The index leaves out the defects' absorption, below the Tauc gap or under 0.25 eV in r²SCAN. A nearly gapless cell's index can be a fifth from the others'.", "check_against_measurements": {"summary": "Against measurements on chalcogenide films and glasses, this method's mean error, and its root-mean-square error in a change, were: density 3% low and 4% (32 cases, and 1 with no value); Young's modulus 14% low and 20% (32 cases); index 7% high and 11% (18 cases); dielectric constant κ 4% high and 24% (8 cases, and 2 with no value); Tauc gap 22% low and 29% (27 cases). Over amorphous materials of all sorts, they were 1% high and 2% for 50 bond lengths, and 1% high and 13% for 53 coordination numbers. Between like materials the Tauc gap did no better than predicting no change. There were too few cases to judge dielectric constant κ. No formation energy or thermal conductivity was compared.", "properties": {"density": {"bar": "met", "least_change_taken_as_resolved": "10%"}, "Young's modulus": {"bar": "missed, with an error in a change of 20%, against a bar of 13% and 44% for predicting no change", "least_change_taken_as_resolved": "22%"}, "refractive index": {"bar": "missed, with an error in a change of 11%, against a bar of 3.5% and 22% for predicting no change", "least_change_taken_as_resolved": "13%"}, "mean bond length": {"bar": "missed, with an error in a change of 2.7% among films, against a bar of 2% and 22% for predicting no change", "least_change_taken_as_resolved": "4%"}, "mean coordination number": {"bar": "missed, with an error in a change of 13% (15% among films), against a bar of 10% and 69% for predicting no change", "least_change_taken_as_resolved": "17%"}}, "failed": {"Tauc gap, between like materials": "an error in a change of 29%, against a bar of 9% and 24% for predicting no change"}}, "atoms_in_the_cell": {"Ge": 22, "Se": 53, "Te": 25}, "density_g_per_cm3": 4.53, "youngs_modulus_gpa": 15.33, "mean_coordination": 2.44, "mean_bond_length_angstrom": 2.461, "formation_energy_ev_per_atom": -0.102, "bulk_modulus_gpa": 11.638, "shear_modulus_gpa": 5.986, "failures": [], "structure_from_the_learned_potential": {"cubic_cell_side_angstrom": 14.801, "positions_angstrom": {"Ge": [[0.5, 12.888, 6.327], [0.415, 6.098, 9.47], [0.641, 6.188, 3.214], [8.159, 10.241, 10.154], [2.238, 6.79, 6.529], [8.59, 2.309, 10.195], [1.558, 4.159, 11.544], [5.484, 10.797, 11.412], [3.399, 5.684, 14.127], [14.025, 1.352, 6.539], [3.185, 12.131, 8.813], [3.625, 14.123, 0.043], [7.03, 7.549, 2.378], [4.082, 2.326, 13.058], [2.614, 0.598, 7.424], [5.298, 8.784, 14.405], [5.389, 1.897, 5.588], [12.888, 1.796, 3.381], [6.267, 0.454, 2.526], [7.127, 3.877, 7.964], [12.252, 5.168, 2.141], [9.985, 7.144, 4.141]], "Se": [[2.128, 4.269, 2.981], [7.121, 12.336, 10.662], [3.597, 2.695, 6.912], [2.601, 2.072, 11.209], [5.153, 4.446, 13.127], [13.354, 5.674, 4.165], [9.96, 9.855, 11.707], [5.902, 14.481, 6.209], [8.789, 2.731, 12.519], [5.204, 9.039, 1.993], [0.171, 2.112, 4.488], [9.304, 4.165, 8.879], [4.843, 11.555, 7.264], [9.906, 0.343, 10.181], [12.768, 3.0, 1.324], [6.36, 2.169, 9.427], [12.823, 14.282, 2.654], [0.826, 12.012, 8.501], [3.365, 7.94, 13.346], [13.178, 13.932, 6.191], [7.747, 1.564, 1.073], [1.786, 12.628, 0.184], [0.336, 5.525, 7.159], [5.973, 5.955, 8.1], [11.097, 8.823, 2.843], [1.293, 4.683, 13.837], [5.877, 0.827, 12.701], [4.307, 13.894, 12.562], [7.092, 7.447, 13.706], [2.715, 8.563, 8.018], [12.255, 2.797, 7.078], [7.748, 7.82, 4.598], [8.846, 10.149, 7.892], [2.356, 14.057, 5.482], [14.173, 4.275, 10.609], [2.997, 1.613, 0.268], [5.285, 13.321, 1.551], [5.577, 11.006, 13.782], [6.191, 5.28, 2.094], [0.59, 7.363, 1.207], [3.161, 11.019, 10.913], [3.903, 14.377, 9.128], [9.927, 5.207, 2.75], [13.454, 14.728, 0.368], [0.27, 8.563, 12.262], [0.399, 10.715, 5.417], [7.301, 3.307, 5.67], [6.292, 8.808, 10.415], [2.621, 5.896, 10.321], [10.648, 12.03, 14.516], [1.802, 7.839, 4.445], [4.599, 1.913, 3.35], [0.603, 1.341, 8.434]], "Te": [[10.758, 11.867, 7.911], [11.049, 10.59, 4.759], [10.571, 7.415, 11.316], [10.887, 2.065, 5.051], [13.679, 1.188, 12.344], [11.125, 3.794, 12.288], [2.35, 11.491, 2.436], [12.928, 6.689, 0.096], [4.791, 9.062, 6.562], [0.466, 13.791, 11.817], [12.629, 8.925, 6.349], [9.865, 0.327, 1.99], [13.25, 11.946, 11.481], [9.285, 12.422, 1.937], [14.494, 10.959, 2.998], [11.436, 14.361, 13.638], [10.799, 6.851, 6.585], [9.553, 14.323, 7.755], [10.209, 6.014, 13.772], [4.634, 5.829, 5.924], [8.767, 8.469, 0.598], [7.787, 14.377, 4.475], [3.73, 6.066, 1.977], [14.233, 8.474, 9.82], [13.305, 10.026, 13.468]]}}, "structure_relaxed_by_dft": {"cubic_cell_side_angstrom": 14.872, "positions_angstrom": {"Ge": [[0.796, 12.927, 6.445], [0.521, 6.002, 9.412], [0.636, 6.22, 3.205], [8.088, 10.275, 10.034], [2.371, 6.843, 6.594], [8.757, 2.232, 10.371], [1.558, 4.178, 11.65], [5.596, 10.953, 11.635], [3.342, 5.848, 14.173], [14.231, 1.264, 6.581], [3.355, 12.276, 9.02], [3.649, 14.282, 0.25], [6.949, 7.565, 2.474], [4.086, 2.419, 13.147], [2.833, 0.745, 7.579], [5.343, 8.873, 14.535], [5.639, 1.956, 5.803], [12.819, 1.918, 3.501], [6.061, 0.224, 2.756], [7.353, 3.971, 8.149], [12.246, 5.18, 1.986], [10.046, 7.158, 4.126]], "Se": [[2.149, 4.331, 2.958], [7.288, 12.399, 10.817], [3.897, 2.827, 7.155], [2.452, 2.012, 11.461], [5.069, 4.587, 13.153], [13.381, 5.651, 4.033], [9.994, 9.903, 11.448], [6.052, 14.613, 6.436], [9.159, 2.428, 12.728], [5.126, 9.078, 2.071], [0.14, 1.956, 4.427], [9.537, 4.13, 9.12], [5.005, 11.634, 7.524], [10.026, 0.246, 10.151], [12.671, 2.913, 1.336], [6.503, 2.271, 9.582], [12.266, 14.464, 3.15], [1.013, 12.135, 8.675], [3.384, 8.117, 13.424], [13.493, 13.874, 6.489], [7.253, 0.792, 0.797], [1.643, 13.083, 14.602], [0.564, 5.402, 7.104], [6.231, 6.095, 8.185], [11.109, 8.853, 2.794], [1.201, 4.926, 13.874], [5.932, 1.051, 12.603], [4.61, 14.03, 12.915], [7.093, 7.471, 13.859], [2.704, 8.696, 8.036], [12.53, 2.741, 7.286], [7.8, 7.789, 4.668], [8.544, 10.28, 7.704], [2.529, 14.317, 5.628], [14.275, 4.267, 10.626], [3.29, 1.777, 0.434], [4.531, 13.331, 2.232], [5.645, 11.131, 14.02], [6.056, 5.338, 2.199], [0.702, 7.426, 1.235], [3.302, 11.319, 11.189], [4.031, 14.55, 9.308], [9.97, 5.186, 2.741], [13.473, 13.92, 1.172], [0.483, 9.23, 11.661], [0.857, 10.857, 5.304], [7.543, 3.381, 5.853], [6.21, 8.924, 10.564], [2.693, 5.825, 10.353], [10.826, 11.32, 0.178], [1.831, 7.825, 4.502], [4.802, 2.061, 3.592], [0.809, 1.665, 8.397]], "Te": [[10.515, 11.949, 7.758], [10.976, 10.679, 4.647], [10.853, 7.543, 10.985], [10.992, 2.51, 5.279], [13.407, 1.126, 12.828], [11.566, 3.238, 12.34], [1.627, 10.927, 1.099], [12.787, 6.71, 14.785], [4.917, 9.135, 6.701], [14.216, 14.336, 10.754], [12.674, 9.1, 6.205], [9.513, 0.005, 1.794], [12.574, 12.135, 10.884], [9.082, 12.171, 2.007], [14.616, 11.382, 3.062], [11.775, 13.529, 14.171], [10.911, 7.011, 6.597], [9.826, 14.581, 7.649], [10.368, 6.126, 13.252], [4.85, 5.996, 6.038], [8.737, 8.363, 0.756], [7.8, 14.31, 4.549], [3.608, 6.244, 1.955], [14.475, 8.426, 9.4], [13.475, 10.442, 12.888]]}}, "run_times": ["melt and quench on a learned NEP in LAMMPS, and an anneal on PET-MAD-S 1.6, 6 runs (100 atoms): 656 to 693 s each on 4 vCPUs (Intel Xeon).", "r²SCAN+rVV10 relaxation in VASP, 6 runs (100 atoms): 715 to 3,856 s each on 16 vCPUs (AMD EPYC, Intel Xeon).", "r²SCAN response to a field in VASP, 3 runs (100 atoms): 1,341 to 2,072 s each on 16 vCPUs (AMD EPYC, Intel Xeon).", "r²SCAN+rVV10 force constants in VASP, 3 runs (100 atoms): 494 to 791 s each on 16 vCPUs (AMD EPYC).", "r²SCAN+rVV10 elastic constants in VASP, 6 runs (100 atoms): 913 to 1,712 s each on 16 vCPUs (AMD EPYC, Intel Xeon).", "HSE06 levels in VASP, 4 runs (100 atoms): 195 to 284 s each on 16 vCPUs (AMD EPYC).", "r²SCAN optical spectrum in VASP, 4 runs (100 atoms): 480 to 835 s each on 16 vCPUs (AMD EPYC).", "r²SCAN response to a field in VASP, with no result: 76 s on 16 vCPUs (Intel Xeon)."]}